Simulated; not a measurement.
{"material": "VPt on GaAs(001)", "family": "metallic compounds on III–V and II–VI semiconductors", "design": {"semiconductor": "GaAs", "face": "(001)", "contact": "VPt"}, "name": "VPt on GaAs(001)", "semiconductor": "GaAs", "semiconductor_face": "(001)", "contact": "VPt", "contact_structure": "relaxed from COD 1538690", "contact_space_group": "P4/mmm", "spin": "none, so any magnetic order is left out", "terminating_element": null, "segregated_element": null, "method": "Periodic cells of alternating semiconductor and contact, each with two interfaces and its own orientation of the contact, which takes the strain. The learned potential PET-MAD chose each cell's endings and arrangement. Our DFT code then relaxed all but the semiconductor's middle in r²SCAN (PAW, 480 eV). A barrier joins r²SCAN's Fermi level to the bulk's HSE06 band edges through the electrostatic potential in that middle, with spin–orbit coupling in the valence edge. It and the interface energy are means of the cell's two interfaces. The interface energy is against the bulk semiconductor and the strained contact, whose strain energy is the learned potential's, at the chemical potentials given, which are in the middle of any range that is left free, and against the pure element for any added atoms. That with no reservoir has each cell at the potentials that favour it least, of those that the two crystals allow. A relaxation has settled once its forces are under 0.12 eV/Å and the next step promises under 0.03 eV, or once they are under 0.35 eV/Å and two steps have gained under 0.03 eV.", "check_against_measurements": {"summary": "This method failed its comparison with measurements on such contacts. Against 47 published barriers of cleanly laid contacts on III–V crystals, nearly all pure metals and two on an antimony-covered face, it was 0.30 eV off (root mean square), and 0.19 eV too low on average. The difference between two contacts on one crystal was 0.22 eV off, which is worse than the 0.17 eV of predicting none, though the difference between two semiconductors under one metal did beat that. These compounds, the ordered alloys and interface energies are unchecked. So these values are this method's, and aren't known to be a real contact's.", "properties": {}}, "notes": ["arsenic's chemical potential is against its layers as r²SCAN relaxed them, which lie much further apart than in grey arsenic", "every interface is clean and at 0 K; the search lets the outer 3 to 4 Å of each crystal mix, which for a reactive metal can take up most or all of the contact, as that may be only 11 Å thick", "the search is short and can miss the lowest arrangement, and the barriers have no image lowering or band bending", "the k-mesh is shifted to leave out the zone's centre, so states at a band's very edge aren't sampled; a negative barrier means that the Fermi level lies in the band, and its size is rough", "VASP supplied the band edges' small steps from the k-mesh to the true extrema, and the spin–orbit shift"], "electron_barrier_eV": 0.73, "hole_barrier_eV": 0.49, "hse06_band_gap_eV": 1.23, "interface_energy_J_per_m2": 0.98, "interface_energy_with_no_reservoir_J_per_m2": 1.75, "values_are": "means over the cells", "cells_without_a_result": 0, "barrier_standard_error_eV": 0.1, "barrier_standard_error_is": "from the 0.14 eV by which such a contact's cells usually scatter", "chemical_potentials_against_the_elements_eV": {"Ga": -0.45, "As": -0.45, "V": -0.62, "Pt": -0.62}, "cells": [{"contact_face": "(001)", "contact_strains_percent": [-0.4, -0.4], "area_angstrom2": 64.3, "formula": "As32Ga38Pt36V27", "electron_barrier_eV": 0.78, "hole_barrier_eV": 0.44, "interface_energy_J_per_m2": 0.91, "k_mesh": [4, 4, 1], "largest_force_eV_per_angstrom": 0.042, "relaxation_settled": true, "thickest_mixed_layer_angstrom": 0.0, "contact_atoms": 63, "contact_atoms_over_3.6_angstrom_from_the_semiconductors": 43, "structure_from_the_learned_potential": {"lattice_angstrom": [[8.019, 0.0, 0.0], [0.0, 8.019, 0.0], [-0.54, 1.893, 38.569]], "species": ["V", "V", "V", "V", "V", "V", "V", "V", "V", "Pt", "Pt", "Pt", "Pt", "Pt", "Pt", "Pt", "Pt", "Pt", "Ga", "Ga", "Ga", "Ga", "Ga", "As", "As", "As", "As", "Ga", "Ga", "Ga", "Ga", "As", "As", "As", "As", "Ga", "Ga", "Ga", "Ga", "As", "As", "As", "As", "Ga", "Ga", "Ga", "Ga", "As", "As", "As", "As", "Ga", "Ga", "Ga", "Ga", "As", "As", "As", "As", "Ga", "Ga", "Ga", "Ga", "As", "As", "As", "As", "Ga", "Ga", "Ga", "Ga", "As", "As", "As", "As", "Ga", "Ga", "Ga", "Ga", "As", "As", "As", "As", "Ga", "Ga", "Ga", "Ga", "Ga", "Pt", "Pt", "Pt", "Pt", "Pt", "Pt", "Pt", "Pt", "Pt", "V", "V", "V", "V", "V", "V", "V", "V", "V", "Pt", "Pt", "Pt", "Pt", "Pt", "Pt", "Pt", "Pt", "Pt", "V", "V", "V", "V", "V", "V", "V", "V", "V", "Pt", "Pt", "Pt", "Pt", "Pt", "Pt", "Pt", "Pt", "Pt"], "cartesian_positions_angstrom": [[6.024, 1.431, -16.86], [6.024, 6.821, -16.84], [6.022, 4.155, -16.8], [0.712, 4.146, -16.791], [3.318, 4.145, -16.792], [0.718, 6.826, -16.786], [3.312, 6.826, -16.787], [0.722, 1.437, -16.778], [3.307, 1.437, -16.778], [7.356, 5.468, -14.973], [4.692, 5.466, -14.971], [7.354, 2.801, -14.97], [4.691, 2.799, -14.969], [7.359, 0.103, -14.954], [4.686, 0.102, -14.953], [2.015, 5.461, -14.872], [2.013, 2.812, -14.84], [2.012, 0.116, -14.765], [6.024, 1.442, -13.223], [0.465, 4.047, -12.996], [3.554, 4.046, -12.996], [0.551, 7.992, -12.731], [3.471, 7.995, -12.729], [3.95, 5.97, -11.415], [0.07, 5.968, -11.414], [0.062, 2.057, -11.385], [3.954, 2.06, -11.385], [6.019, 6.003, -10.04], [6.017, 2.028, -9.948], [2.01, 5.966, -9.909], [2.007, 2.004, -9.836], [6.016, 8.004, -8.577], [6.016, 4.036, -8.539], [2.006, 7.98, -8.497], [2.006, 4.009, -8.451], [4.027, 8.012, -7.106], [8.005, 8.013, -7.106], [4.03, 4.012, -7.079], [8.001, 4.013, -7.078], [4.018, 6.017, -5.67], [4.02, 1.997, -5.677], [8.012, 6.018, -5.67], [8.011, 1.998, -5.677], [6.015, 2.005, -4.253], [6.015, 6.015, -4.253], [2.005, 2.005, -4.253], [2.005, 6.015, -4.253], [6.015, 4.01, -2.835], [6.015, 0.0, -2.835], [2.005, 4.01, -2.835], [2.005, 0.0, -2.835], [0.0, 0.0, -1.418], [0.0, 4.01, -1.418], [4.01, 0.0, -1.418], [4.01, 4.01, -1.418], [0.0, 2.005, 0.0], [0.0, 6.015, 0.0], [4.01, 2.005, 0.0], [4.01, 6.015, 0.0], [2.005, 6.015, 1.418], [2.005, 2.005, 1.418], [6.015, 6.015, 1.418], [6.015, 2.005, 1.418], [2.005, 0.0, 2.835], [2.005, 4.01, 2.835], [6.015, 0.0, 2.835], [6.015, 4.01, 2.835], [4.01, 4.01, 4.253], [4.01, 0.0, 4.253], [8.019, 4.01, 4.253], [8.019, 0.0, 4.253], [4.0, 6.015, 5.718], [3.974, 2.004, 5.66], [8.049, 6.015, 5.693], [8.018, 2.003, 5.637], [6.007, 2.007, 7.013], [6.039, 6.016, 7.097], [1.965, 2.01, 7.081], [2.003, 6.022, 7.192], [1.971, 3.956, 8.576], [1.97, 0.067, 8.581], [6.077, 3.957, 8.548], [6.074, 0.052, 8.556], [3.997, 3.486, 9.896], [3.99, 0.563, 9.901], [0.049, 3.563, 10.159], [0.052, 0.481, 10.166], [5.47, 6.044, 10.39], [4.139, 2.026, 11.93], [6.837, 2.024, 12.0], [1.467, 2.024, 12.046], [4.127, 4.701, 12.118], [6.824, 4.704, 12.13], [1.473, 4.702, 12.141], [4.126, 7.373, 12.128], [6.825, 7.367, 12.145], [1.472, 7.366, 12.149], [5.46, 3.318, 13.947], [5.459, 0.737, 13.948], [2.833, 3.324, 13.958], [2.83, 0.73, 13.959], [0.148, 3.33, 13.962], [0.15, 0.725, 13.963], [0.16, 6.026, 13.972], [2.825, 6.028, 14.011], [5.455, 6.028, 14.03], [4.149, 4.692, 15.929], [4.151, 2.023, 15.938], [4.149, 7.373, 15.927], [1.475, 4.694, 15.911], [1.477, 2.023, 15.911], [1.475, 7.371, 15.908], [6.822, 4.693, 15.903], [6.821, 2.023, 15.911], [6.822, 7.371, 15.899], [2.806, 3.367, 17.872], [2.804, 0.674, 17.868], [2.807, 6.03, 17.87], [0.134, 3.366, 17.866], [0.136, 0.675, 17.862], [0.135, 6.03, 17.86], [5.492, 3.367, 17.874], [5.492, 0.675, 17.872], [5.49, 6.028, 17.878], [4.145, 4.694, 19.837], [4.144, 2.02, 19.809], [4.146, 7.366, 19.828], [1.474, 4.693, 19.832], [1.474, 2.021, 19.804], [1.474, 7.367, 19.83], [6.825, 4.694, 19.839], [6.826, 2.02, 19.813], [6.824, 7.366, 19.829]]}, "structure_relaxed_in_r2scan": {"lattice_angstrom": [[8.019, 0.0, 0.0], [0.0, 8.019, 0.0], [-0.526, 1.884, 38.497]], "species": ["V", "V", "V", "V", "V", "V", "V", "V", "V", "Pt", "Pt", "Pt", "Pt", "Pt", "Pt", "Pt", "Pt", "Pt", "Ga", "Ga", "Ga", "Ga", "Ga", "As", "As", "As", "As", "Ga", "Ga", "Ga", "Ga", "As", "As", "As", "As", "Ga", "Ga", "Ga", "Ga", "As", "As", "As", "As", "Ga", "Ga", "Ga", "Ga", "As", "As", "As", "As", "Ga", "Ga", "Ga", "Ga", "As", "As", "As", "As", "Ga", "Ga", "Ga", "Ga", "As", "As", "As", "As", "Ga", "Ga", "Ga", "Ga", "As", "As", "As", "As", "Ga", "Ga", "Ga", "Ga", "As", "As", "As", "As", "Ga", "Ga", "Ga", "Ga", "Ga", "Pt", "Pt", "Pt", "Pt", "Pt", "Pt", "Pt", "Pt", "Pt", "V", "V", "V", "V", "V", "V", "V", "V", "V", "Pt", "Pt", "Pt", "Pt", "Pt", "Pt", "Pt", "Pt", "Pt", "V", "V", "V", "V", "V", "V", "V", "V", "V", "Pt", "Pt", "Pt", "Pt", "Pt", "Pt", "Pt", "Pt", "Pt"], "cartesian_positions_angstrom": [[6.014, 1.457, -16.838], [6.019, 6.824, -16.8], [6.018, 4.144, -16.758], [0.69, 4.16, -16.764], [3.322, 4.157, -16.769], [0.705, 6.818, -16.749], [3.305, 6.815, -16.746], [0.709, 1.467, -16.737], [3.303, 1.47, -16.735], [7.347, 5.472, -14.949], [4.688, 5.472, -14.953], [7.348, 2.817, -14.969], [4.685, 2.819, -14.971], [7.359, 0.11, -15.003], [4.669, 0.109, -15.007], [2.008, 5.474, -14.918], [2.007, 2.822, -14.88], [2.004, 0.132, -14.807], [6.014, 1.41, -13.279], [0.501, 3.983, -12.997], [3.514, 3.983, -12.998], [0.493, 8.036, -12.747], [3.519, 8.031, -12.751], [3.96, 5.955, -11.472], [0.049, 5.955, -11.473], [0.102, 2.068, -11.333], [3.918, 2.064, -11.338], [6.015, 5.989, -10.077], [6.019, 2.042, -9.96], [2.004, 5.95, -9.971], [2.008, 2.007, -9.779], [6.016, 7.996, -8.602], [6.017, 4.044, -8.544], [2.007, 7.95, -8.507], [2.008, 4.033, -8.445], [4.031, 7.999, -7.12], [8.0, 8.0, -7.12], [4.035, 4.02, -7.08], [7.998, 4.02, -7.081], [4.021, 6.019, -5.664], [4.019, 1.993, -5.689], [8.009, 6.019, -5.665], [8.011, 1.993, -5.689], [6.015, 2.005, -4.253], [6.015, 6.015, -4.253], [2.005, 2.005, -4.253], [2.005, 6.015, -4.253], [6.015, 4.01, -2.835], [6.015, 0.0, -2.835], [2.005, 4.01, -2.835], [2.005, 0.0, -2.835], [0.0, 0.0, -1.418], [0.0, 4.01, -1.418], [4.01, 0.0, -1.418], [4.01, 4.01, -1.418], [0.0, 2.005, 0.0], [0.0, 6.015, 0.0], [4.01, 2.005, 0.0], [4.01, 6.015, 0.0], [2.005, 6.015, 1.418], [2.005, 2.005, 1.418], [6.015, 6.015, 1.418], [6.015, 2.005, 1.418], [2.005, 0.0, 2.835], [2.005, 4.01, 2.835], [6.015, 0.0, 2.835], [6.015, 4.01, 2.835], [4.01, 4.01, 4.253], [4.01, 0.0, 4.253], [8.019, 4.01, 4.253], [8.019, 0.0, 4.253], [3.992, 6.016, 5.732], [3.943, 2.006, 5.668], [8.052, 6.016, 5.698], [8.037, 2.005, 5.635], [6.003, 2.007, 6.96], [6.047, 6.015, 7.109], [1.95, 2.007, 7.145], [1.99, 6.017, 7.222], [1.953, 3.97, 8.638], [1.951, 0.046, 8.638], [6.075, 3.923, 8.502], [6.071, 0.09, 8.504], [4.028, 3.53, 9.924], [4.023, 0.495, 9.925], [-0.025, 3.528, 10.17], [-0.028, 0.492, 10.168], [5.445, 6.028, 10.459], [4.148, 2.015, 11.982], [6.842, 2.014, 12.062], [1.471, 2.016, 12.112], [4.132, 4.681, 12.181], [6.843, 4.691, 12.154], [1.476, 4.695, 12.136], [4.132, 7.369, 12.183], [6.843, 7.357, 12.153], [1.475, 7.358, 12.136], [5.486, 3.315, 13.917], [5.488, 0.714, 13.915], [2.825, 3.316, 13.928], [2.825, 0.717, 13.928], [0.155, 3.334, 13.949], [0.153, 0.697, 13.952], [0.145, 6.03, 13.942], [2.83, 6.027, 13.98], [5.48, 6.027, 14.016], [4.154, 4.686, 15.922], [4.153, 2.017, 15.9], [4.154, 7.366, 15.921], [1.479, 4.686, 15.882], [1.481, 2.018, 15.915], [1.48, 7.368, 15.883], [6.829, 4.685, 15.904], [6.827, 2.018, 15.891], [6.83, 7.367, 15.903], [2.811, 3.36, 17.837], [2.813, 0.673, 17.839], [2.813, 6.03, 17.836], [0.147, 3.359, 17.838], [0.143, 0.673, 17.841], [0.144, 6.031, 17.828], [5.494, 3.35, 17.844], [5.497, 0.684, 17.843], [5.491, 6.028, 17.85], [4.149, 4.694, 19.781], [4.149, 2.018, 19.761], [4.149, 7.362, 19.794], [1.48, 4.692, 19.782], [1.48, 2.018, 19.783], [1.48, 7.365, 19.766], [6.829, 4.694, 19.78], [6.83, 2.018, 19.764], [6.83, 7.362, 19.791]]}}, {"contact_face": "(100)", "contact_strains_percent": [3.2, -0.4], "area_angstrom2": 64.3, "formula": "As33Ga32Pt36V30", "electron_barrier_eV": 0.69, "hole_barrier_eV": 0.54, "interface_energy_J_per_m2": 1.05, "k_mesh": [4, 4, 1], "largest_force_eV_per_angstrom": 0.099, "relaxation_settled": true, "thickest_mixed_layer_angstrom": 0.8, "contact_atoms": 66, "contact_atoms_over_3.6_angstrom_from_the_semiconductors": 40, "structure_from_the_learned_potential": {"lattice_angstrom": [[8.019, 0.0, 0.0], [0.0, 8.019, 0.0], [-2.311, -1.337, 37.635]], "species": ["Pt", "Pt", "Pt", "Pt", "Pt", "Pt", "V", "V", "V", "V", "V", "V", "Pt", "Pt", "Pt", "Pt", "Pt", "Pt", "Ga", "Ga", "Ga", "Ga", "As", "Pt", "As", "As", "As", "Ga", "Ga", "Ga", "Ga", "As", "As", "As", "As", "Ga", "Ga", "Ga", "Ga", "As", "As", "As", "As", "Ga", "Ga", "Ga", "Ga", "As", "As", "As", "As", "Ga", "Ga", "Ga", "Ga", "As", "As", "As", "As", "Ga", "Ga", "Ga", "Ga", "As", "As", "As", "As", "Ga", "Ga", "Ga", "Ga", "As", "As", "As", "As", "Ga", "Ga", "Ga", "Ga", "As", "As", "As", "As", "Pt", "Pt", "Pt", "Pt", "Pt", "As", "V", "V", "V", "V", "V", "V", "Pt", "Pt", "Pt", "Pt", "Pt", "Pt", "V", "V", "V", "V", "V", "V", "Pt", "Pt", "Pt", "Pt", "Pt", "Pt", "V", "V", "V", "V", "V", "V", "Pt", "Pt", "Pt", "Pt", "Pt", "Pt", "V", "V", "V", "V", "V", "V"], "cartesian_positions_angstrom": [[4.321, 6.67, -14.2], [4.322, 1.326, -14.2], [0.294, 3.998, -14.166], [4.327, 3.998, -14.169], [0.295, 6.669, -14.129], [0.294, 1.327, -14.123], [2.312, 5.339, -12.909], [2.314, 2.658, -12.91], [2.295, 8.006, -12.898], [6.316, 2.663, -12.865], [6.311, 8.005, -12.861], [6.315, 5.337, -12.864], [4.272, 6.675, -11.564], [4.276, 1.32, -11.563], [0.376, 3.998, -11.484], [0.306, 6.654, -11.433], [4.24, 3.998, -11.467], [0.309, 1.342, -11.428], [6.259, 2.071, -10.153], [2.387, 5.685, -10.199], [2.388, 2.321, -10.199], [6.256, 5.953, -10.147], [0.963, 8.006, -9.43], [3.355, 8.01, -9.311], [5.796, 0.0, -8.706], [6.077, 4.007, -8.611], [2.063, 4.002, -8.462], [4.097, 4.008, -7.126], [7.759, 8.014, -7.164], [-0.004, 4.007, -7.125], [3.893, -0.001, -6.976], [4.013, 5.987, -5.652], [4.012, 2.029, -5.651], [8.017, 6.025, -5.722], [8.017, 1.988, -5.723], [6.015, 2.005, -4.253], [6.015, 6.015, -4.253], [2.005, 2.005, -4.253], [2.005, 6.015, -4.253], [6.015, 4.01, -2.835], [6.015, 0.0, -2.835], [2.005, 4.01, -2.835], [2.005, 0.0, -2.835], [0.0, 0.0, -1.418], [0.0, 4.01, -1.418], [4.01, 0.0, -1.418], [4.01, 4.01, -1.418], [0.0, 2.005, 0.0], [0.0, 6.015, 0.0], [4.01, 2.005, 0.0], [4.01, 6.015, 0.0], [2.005, 6.015, 1.418], [2.005, 2.005, 1.418], [6.015, 6.015, 1.418], [6.015, 2.005, 1.418], [2.005, 0.0, 2.835], [2.005, 4.01, 2.835], [6.015, 0.0, 2.835], [6.015, 4.01, 2.835], [4.01, 4.01, 4.253], [4.01, 0.0, 4.253], [8.019, 4.01, 4.253], [8.019, 0.0, 4.253], [4.016, 6.029, 5.671], [4.016, 1.99, 5.67], [8.011, 6.029, 5.671], [8.011, 1.99, 5.67], [2.003, 1.968, 7.076], [2.003, 6.056, 7.077], [6.013, 1.971, 7.112], [6.014, 6.053, 7.113], [2.002, 4.011, 8.415], [6.012, 4.01, 8.466], [2.003, 8.021, 8.569], [6.012, 0.001, 8.614], [3.981, 4.01, 9.822], [0.023, 4.009, 9.822], [0.03, 8.018, 10.05], [3.975, 8.019, 10.051], [0.026, 5.885, 11.401], [0.03, 2.133, 11.404], [3.981, 5.886, 11.402], [3.984, 2.134, 11.403], [2.003, 0.0, 12.79], [2.007, 2.653, 12.804], [2.002, 5.366, 12.8], [6.012, 5.463, 12.798], [6.015, 2.556, 12.799], [6.014, 8.017, 13.08], [4.026, 4.006, 14.135], [8.001, 4.005, 14.134], [0.053, 1.367, 14.155], [3.957, 1.365, 14.157], [0.051, 6.645, 14.156], [3.956, 6.646, 14.157], [6.013, 5.342, 15.46], [6.013, 2.667, 15.46], [2.003, 2.671, 15.466], [2.003, 5.339, 15.461], [2.004, -0.004, 15.472], [6.013, -0.004, 15.525], [-0.004, 1.331, 16.8], [4.012, 1.33, 16.799], [-0.006, 4.002, 16.798], [4.014, 4.002, 16.797], [-0.005, 6.675, 16.796], [4.012, 6.675, 16.797], [2.003, -0.008, 18.129], [6.015, -0.008, 18.167], [2.004, 2.667, 18.138], [6.014, 2.666, 18.138], [2.004, 5.337, 18.128], [6.014, 5.339, 18.139], [-0.001, 1.327, 19.47], [4.009, 1.326, 19.467], [-0.002, 4.002, 19.463], [4.01, 4.002, 19.46], [-0.002, 6.673, 19.471], [4.01, 6.673, 19.467], [2.006, -0.01, 20.777], [6.011, -0.01, 20.822], [2.007, 2.663, 20.795], [6.012, 2.664, 20.798], [2.006, 5.336, 20.778], [6.011, 5.336, 20.808], [-0.003, 1.321, 22.117], [4.01, 1.321, 22.129], [-0.003, 4.003, 22.113], [4.01, 4.003, 22.128], [-0.006, 6.67, 22.125], [4.013, 6.67, 22.135]]}, "structure_relaxed_in_r2scan": {"lattice_angstrom": [[8.019, 0.0, 0.0], [0.0, 8.019, 0.0], [-2.321, -1.332, 37.622]], "species": ["Pt", "Pt", "Pt", "Pt", "Pt", "Pt", "V", "V", "V", "V", "V", "V", "Pt", "Pt", "Pt", "Pt", "Pt", "Pt", "Ga", "Ga", "Ga", "Ga", "As", "Pt", "As", "As", "As", "Ga", "Ga", "Ga", "Ga", "As", "As", "As", "As", "Ga", "Ga", "Ga", "Ga", "As", "As", "As", "As", "Ga", "Ga", "Ga", "Ga", "As", "As", "As", "As", "Ga", "Ga", "Ga", "Ga", "As", "As", "As", "As", "Ga", "Ga", "Ga", "Ga", "As", "As", "As", "As", "Ga", "Ga", "Ga", "Ga", "As", "As", "As", "As", "Ga", "Ga", "Ga", "Ga", "As", "As", "As", "As", "Pt", "Pt", "Pt", "Pt", "Pt", "As", "V", "V", "V", "V", "V", "V", "Pt", "Pt", "Pt", "Pt", "Pt", "Pt", "V", "V", "V", "V", "V", "V", "Pt", "Pt", "Pt", "Pt", "Pt", "Pt", "V", "V", "V", "V", "V", "V", "Pt", "Pt", "Pt", "Pt", "Pt", "Pt", "V", "V", "V", "V", "V", "V"], "cartesian_positions_angstrom": [[4.347, 6.672, -14.216], [4.347, 1.327, -14.21], [0.313, 4.0, -14.162], [4.361, 4.0, -14.188], [0.309, 6.673, -14.135], [0.308, 1.327, -14.126], [2.325, 5.32, -12.918], [2.327, 2.679, -12.915], [2.33, 8.01, -12.928], [6.322, 2.695, -12.85], [6.313, 8.009, -12.876], [6.323, 5.307, -12.85], [4.298, 6.67, -11.584], [4.305, 1.325, -11.578], [0.345, 4.003, -11.512], [0.323, 6.664, -11.436], [4.143, 3.997, -11.499], [0.328, 1.342, -11.428], [6.267, 2.096, -10.134], [2.426, 5.631, -10.192], [2.43, 2.366, -10.185], [6.26, 5.933, -10.13], [0.901, 8.009, -9.416], [3.291, 8.007, -9.353], [5.785, 0.005, -8.754], [6.083, 4.012, -8.566], [2.034, 4.003, -8.415], [4.089, 4.01, -7.105], [7.705, 8.018, -7.158], [-0.015, 4.008, -7.077], [3.886, 0.001, -7.016], [4.011, 5.998, -5.658], [4.011, 2.023, -5.658], [8.014, 6.038, -5.705], [8.014, 1.979, -5.706], [6.015, 2.005, -4.253], [6.015, 6.015, -4.253], [2.005, 2.005, -4.253], [2.005, 6.015, -4.253], [6.015, 4.01, -2.835], [6.015, 0.0, -2.835], [2.005, 4.01, -2.835], [2.005, 0.0, -2.835], [0.0, 0.0, -1.418], [0.0, 4.01, -1.418], [4.01, 0.0, -1.418], [4.01, 4.01, -1.418], [0.0, 2.005, 0.0], [0.0, 6.015, 0.0], [4.01, 2.005, 0.0], [4.01, 6.015, 0.0], [2.005, 6.015, 1.418], [2.005, 2.005, 1.418], [6.015, 6.015, 1.418], [6.015, 2.005, 1.418], [2.005, 0.0, 2.835], [2.005, 4.01, 2.835], [6.015, 0.0, 2.835], [6.015, 4.01, 2.835], [4.01, 4.01, 4.253], [4.01, 0.0, 4.253], [8.019, 4.01, 4.253], [8.019, 0.0, 4.253], [4.015, 6.029, 5.673], [4.015, 1.99, 5.673], [8.013, 6.029, 5.673], [8.013, 1.99, 5.673], [2.004, 1.963, 7.082], [2.004, 6.06, 7.082], [6.014, 1.963, 7.11], [6.014, 6.059, 7.11], [2.004, 4.011, 8.415], [6.014, 4.011, 8.453], [2.004, 8.021, 8.582], [6.013, 0.002, 8.618], [3.991, 4.012, 9.814], [0.017, 4.01, 9.815], [0.025, 8.02, 10.068], [3.982, 8.022, 10.069], [0.036, 5.885, 11.385], [0.038, 2.134, 11.388], [3.973, 5.887, 11.386], [3.973, 2.138, 11.386], [2.006, 0.002, 12.853], [2.007, 2.662, 12.845], [2.004, 5.36, 12.841], [6.015, 5.471, 12.803], [6.014, 2.549, 12.804], [6.014, 8.02, 13.101], [4.022, 4.011, 14.115], [8.007, 4.01, 14.112], [0.076, 1.367, 14.158], [3.935, 1.363, 14.161], [0.076, 6.654, 14.159], [3.934, 6.654, 14.16], [6.016, 5.344, 15.46], [6.016, 2.672, 15.461], [2.004, 2.675, 15.49], [2.005, 5.34, 15.484], [2.004, -0.002, 15.519], [6.016, -0.002, 15.528], [-0.005, 1.339, 16.793], [4.016, 1.337, 16.789], [-0.016, 4.006, 16.793], [4.028, 4.008, 16.79], [-0.005, 6.676, 16.786], [4.017, 6.676, 16.789], [2.006, -0.004, 18.136], [6.016, -0.004, 18.167], [2.009, 2.672, 18.136], [6.014, 2.67, 18.134], [2.006, 5.34, 18.127], [6.017, 5.343, 18.133], [0.003, 1.33, 19.466], [4.007, 1.331, 19.471], [0.001, 4.01, 19.456], [4.009, 4.009, 19.463], [0.001, 6.678, 19.476], [4.008, 6.677, 19.466], [2.005, -0.004, 20.778], [6.009, -0.004, 20.818], [2.001, 2.668, 20.789], [6.013, 2.668, 20.8], [2.005, 5.341, 20.773], [6.008, 5.341, 20.802], [-0.003, 1.325, 22.134], [4.017, 1.328, 22.134], [-0.004, 4.011, 22.128], [4.017, 4.007, 22.13], [-0.006, 6.676, 22.14], [4.022, 6.677, 22.151]]}}], "notes_on_the_results": {"notes": ["the search could add or remove atoms at the chemical potentials given, as if from a reservoir, and the interface energy includes what that gained; had the two crystals been their only source, with pure elements left over, the same cells would give 1.75 J/m², or less if those elements reacted in turn", "the calculated gap is 0.2 to 0.4 eV narrower than the measured one"]}, "run_times": ["structure search with the learned potential PET-MAD, 4 runs (116 to 133 atoms): 429 to 1,005 s each on 16 vCPUs (AMD EPYC, Intel Xeon).", "r²SCAN relaxation in our DFT code, 2 runs (131 to 133 atoms): 120 to 216 s each on 16 vCPUs (AMD EPYC, Intel Xeon).", "r²SCAN single point in our DFT code (133 atoms): 1,010 s on 16 vCPUs (AMD EPYC).", "r²SCAN single point in our DFT code (131 atoms): 304 s on 16 vCPUs (AMD EPYC)."]}